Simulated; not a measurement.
{"material": "amorphous Si₃₈C₃₃N₂₉ at 2.188 g/cm³", "family": "covalent amorphous films", "design": {"base": "C", "second": "N", "second_percent": 29, "third": "Si", "third_percent": 38, "fourth": null, "fourth_percent": 0, "packing": 75}, "nominal_atomic_percent": {"C": 33.0, "N": 29.0, "Si": 38.0}, "method": "One cell of this glass, which learned potentials quenched from the melt and DFT then relaxed. One cell's values scatter about the glass's. Springs hindered gas molecules from forming while it was hot, and where there is Si they also hinder any O from bonding to C or H. The density is an input. So fast a quench leaves far more dangling bonds than a real film has, and the composition may really crystallise or unmix. VASP then calculated the cells in r²SCAN+rVV10 at one k-point, without spin. A cell counts as relaxed if no force is over 0.15 eV/Å. A learned potential proposes how the ions follow a strain or a field, and directions in which it slides are pinned. That can leave one cell's modulus a fifth too high. The moduli are Voigt's averages, an upper bound. Neighbours are counted within 0.4 Å of the sum of their covalent radii but not across four-membered rings, and their means are over the atoms other than hydrogen. The mean bond length averages each kind of bond's median, and leaves out bonds to hydrogen. The formation energy is from the elements' crystals and molecules, whose runs had their own cutoff and k-meshes, with no correction. The electrons' responses are plain r²SCAN's. The spectrum is of independent electrons on a finer mesh, with the empty bands raised by HSE06's shift. The index is at 633 nm, from ε∞ in a finite field, with that spectrum's dispersion. A defect's absorption can pull a cell's index below √ε∞.", "check_against_measurements": {"summary": "Against measurements on deposited films, at their measured densities, this method's mean error, and its root-mean-square error in a change, were: Young's modulus 15% high and 31% (9 cases, and 4 with no value); index 31% high and 76% (10 cases, and 7 with no value); dielectric constant κ 4% low and 23% (13 cases, and 1 with no value). Over amorphous materials of all sorts, they were 1% high and 2% for 50 bond lengths, and 1% high and 13% for 53 coordination numbers. The index did no better than predicting no change. No formation energy or thermal conductivity was compared.", "properties": {"Young's modulus": {"bar": "missed, with an error in a change of 31%, against a bar of 22% and 143% for predicting no change", "least_change_taken_as_resolved": "37%"}, "dielectric constant κ": {"bar": "missed, with an error in a change of 23%, against a bar of 15% and 40% for predicting no change", "least_change_taken_as_resolved": "27%"}, "mean bond length": {"bar": "missed, with an error in a change of 2.7% among films, against a bar of 2% and 22% for predicting no change", "least_change_taken_as_resolved": "4%"}, "mean coordination number": {"bar": "missed, with an error in a change of 13% (15% among films), against a bar of 10% and 69% for predicting no change", "least_change_taken_as_resolved": "17%"}}, "failed": {"refractive index": "an error in a change of 76%, against a bar of 3.5% and 18% for predicting no change"}}, "atoms_in_the_cell": {"C": 32, "N": 28, "Si": 37}, "density_g_per_cm3": 2.188, "youngs_modulus_gpa": 125.548, "mean_coordination": 3.278, "mean_bond_length_angstrom": 1.794, "formation_energy_ev_per_atom": -0.01, "pressure_gpa": -2.924, "static_dielectric_constant": 8.852, "refractive_index": 2.517, "bulk_modulus_gpa": 74.632, "shear_modulus_gpa": 51.47, "electronic_dielectric_constant": 5.752, "hse06_gap_between_levels_at_gamma_ev": 1.063, "failures": [], "structure_from_the_learned_potential": {"cubic_cell_side_angstrom": 11.128, "positions_angstrom": {"C": [[1.737, 1.952, 9.125], [2.012, 1.219, 0.211], [0.382, 7.252, 2.404], [10.044, 4.626, 0.628], [10.143, 10.693, 6.454], [2.31, 1.205, 1.463], [5.127, 6.385, 10.073], [8.365, 9.429, 3.566], [2.167, 10.101, 4.76], [1.194, 1.563, 10.321], [0.061, 6.332, 7.542], [8.245, 3.909, 8.844], [0.557, 2.596, 4.504], [5.153, 7.566, 10.649], [6.658, 0.282, 10.696], [9.559, 7.84, 0.74], [7.865, 0.661, 2.42], [1.431, 10.092, 3.593], [8.157, 0.542, 4.906], [0.0, 9.659, 8.419], [10.652, 7.53, 1.481], [9.883, 5.544, 4.931], [8.77, 5.485, 4.412], [7.5, 10.827, 3.697], [0.148, 1.444, 4.192], [0.108, 10.073, 7.138], [0.111, 3.9, 0.857], [1.337, 4.234, 1.468], [2.79, 8.77, 7.507], [4.086, 5.231, 7.442], [4.325, 4.047, 7.98], [9.809, 9.914, 3.273]], "N": [[4.671, 9.372, 5.668], [5.383, 10.783, 1.732], [7.724, 5.195, 10.985], [0.34, 8.036, 5.215], [6.608, 7.491, 4.583], [3.452, 0.544, 6.812], [8.865, 7.639, 6.401], [5.518, 4.608, 1.53], [8.371, 8.403, 9.25], [7.264, 3.741, 8.206], [5.28, 1.72, 8.339], [2.239, 2.346, 8.14], [10.827, 0.886, 1.537], [2.936, 3.125, 3.435], [0.522, 5.912, 8.516], [4.121, 3.034, 5.749], [4.619, 0.708, 4.194], [7.349, 9.537, 6.581], [5.655, 3.512, 10.501], [9.27, 10.521, 11.062], [11.047, 9.203, 9.518], [7.759, 6.688, 2.159], [5.126, 8.668, 11.125], [6.102, 7.604, 7.586], [7.878, 0.434, 8.395], [3.421, 7.804, 7.95], [5.194, 10.185, 8.324], [9.213, 2.12, 10.659]], "Si": [[0.165, 8.748, 3.609], [4.757, 6.747, 8.27], [5.674, 9.201, 7.044], [6.252, 9.798, 0.601], [3.745, 6.252, 3.819], [10.374, 6.941, 6.001], [8.401, 0.597, 10.124], [8.36, 11.029, 6.768], [7.834, 8.078, 7.76], [9.473, 8.942, 10.345], [9.443, 11.025, 1.666], [7.98, 2.048, 3.767], [1.549, 5.698, 2.687], [7.901, 8.483, 5.19], [3.439, 10.59, 8.228], [10.836, 2.088, 0.268], [6.024, 5.103, 11.077], [2.747, 3.007, 1.732], [4.402, 2.49, 4.156], [5.572, 10.556, 3.391], [6.328, 1.038, 1.24], [5.024, 3.05, 0.932], [8.851, 3.876, 10.625], [5.063, 8.342, 4.25], [3.731, 10.88, 5.353], [1.013, 0.551, 2.622], [1.652, 4.032, 4.374], [7.185, 6.083, 3.682], [10.017, 0.117, 4.723], [5.644, 3.264, 8.87], [3.457, 4.727, 5.751], [3.903, 2.205, 7.264], [1.395, 9.111, 6.152], [5.423, 4.66, 3.251], [6.153, 0.35, 8.905], [7.939, 8.408, 1.915], [8.831, 6.005, 0.911]]}}, "structure_relaxed_by_dft": {"cubic_cell_side_angstrom": 11.128, "positions_angstrom": {"C": [[2.221, 1.17, 9.025], [2.041, 1.006, 0.286], [0.389, 7.252, 2.375], [10.125, 4.554, 0.606], [10.113, 10.737, 6.425], [2.314, 1.236, 1.544], [5.175, 6.369, 10.092], [8.321, 9.43, 3.54], [2.13, 10.079, 4.769], [1.411, 1.179, 10.278], [11.084, 6.452, 7.64], [8.314, 3.953, 8.796], [0.596, 2.569, 4.338], [5.161, 7.553, 10.655], [6.662, 0.305, 10.677], [9.563, 7.815, 0.7], [7.861, 0.703, 2.427], [1.383, 10.054, 3.623], [8.1, 0.562, 4.858], [0.004, 9.707, 8.422], [10.645, 7.556, 1.472], [9.832, 5.5, 5.054], [8.713, 5.439, 4.537], [7.478, 10.816, 3.66], [0.149, 1.41, 4.121], [0.069, 10.052, 7.136], [0.234, 3.852, 0.738], [1.434, 4.254, 1.321], [2.724, 8.859, 7.622], [4.062, 5.29, 7.425], [4.324, 4.112, 7.993], [9.763, 9.908, 3.242]], "N": [[4.646, 9.402, 5.668], [5.42, 10.758, 1.706], [7.776, 5.101, 11.026], [0.282, 7.985, 5.197], [6.587, 7.524, 4.58], [3.45, 0.601, 6.733], [8.807, 7.685, 6.404], [5.544, 4.582, 1.54], [8.37, 8.411, 9.25], [7.299, 3.842, 8.22], [5.346, 1.794, 8.255], [2.379, 2.231, 8.356], [10.844, 0.858, 1.515], [2.927, 3.208, 3.398], [0.365, 6.116, 8.675], [3.988, 3.087, 5.747], [4.608, 0.746, 4.157], [7.277, 9.592, 6.604], [5.694, 3.473, 10.516], [9.219, 10.49, 11.084], [11.076, 9.367, 9.584], [7.863, 6.632, 2.229], [5.091, 8.661, 0.004], [6.056, 7.683, 7.627], [7.861, 0.422, 8.385], [3.412, 7.924, 8.098], [5.063, 10.292, 8.362], [9.319, 2.068, 10.563]], "Si": [[0.092, 8.723, 3.613], [4.704, 6.797, 8.286], [5.588, 9.269, 7.099], [6.263, 9.793, 0.54], [3.712, 6.272, 3.811], [10.305, 6.953, 6.037], [8.414, 0.576, 10.087], [8.35, 11.063, 6.736], [7.78, 8.143, 7.763], [9.516, 8.941, 10.311], [9.431, 11.036, 1.649], [8.08, 2.098, 3.752], [1.558, 5.706, 2.598], [7.863, 8.553, 5.205], [3.313, 10.74, 8.142], [11.013, 1.981, 0.132], [6.062, 5.07, 11.095], [2.776, 3.027, 1.687], [4.348, 2.543, 4.183], [5.56, 10.569, 3.379], [6.349, 1.038, 1.231], [5.058, 3.015, 0.946], [8.942, 3.81, 10.629], [5.029, 8.35, 4.278], [3.712, 10.905, 5.319], [1.023, 0.509, 2.61], [1.628, 4.088, 4.311], [7.174, 6.074, 3.744], [9.954, 0.093, 4.716], [5.617, 3.318, 8.87], [3.346, 4.781, 5.774], [3.847, 2.272, 7.295], [1.334, 9.049, 6.198], [5.392, 4.707, 3.246], [6.13, 0.414, 8.886], [7.958, 8.355, 1.898], [8.89, 5.916, 0.953]]}}, "run_times": ["melt and quenches on learned NEPs in LAMMPS, and an anneal on PET-MAD-S 1.6, 6 runs (97 to 103 atoms): 4,139 to 6,689 s each on 4 vCPUs (AMD EPYC).", "r²SCAN+rVV10 relaxation in VASP, 6 runs (97 to 103 atoms): 373 to 1,469 s each on 16 vCPUs (AMD EPYC, Intel Xeon).", "r²SCAN response to a field in VASP, 4 runs (97 to 103 atoms): 895 to 2,063 s each on 16 vCPUs (AMD EPYC, Intel Xeon).", "r²SCAN response to a field in VASP (again, by damped steps, as the Born charges had missed their sum rule), with no result: 9,960 s on 16 vCPUs (AMD EPYC).", "r²SCAN+rVV10 elastic constants in VASP, 6 runs (97 to 103 atoms): 803 to 2,093 s each on 16 vCPUs (AMD EPYC, Intel Xeon).", "HSE06 levels in VASP, 4 runs (97 to 103 atoms): 87 to 146 s each on 16 vCPUs (AMD EPYC, Intel Xeon).", "r²SCAN optical spectrum in VASP, 4 runs (97 to 103 atoms): 381 to 943 s each on 16 vCPUs (AMD EPYC, Intel Xeon).", "r²SCAN response to a field in VASP (again, by damped steps, as the Born charges had missed their sum rule), 3 runs (97 to 103 atoms): 8,815 to 9,818 s each on 16 vCPUs (AMD EPYC).", "r²SCAN+rVV10 force constants in VASP, 3 runs (97 to 103 atoms): 458 to 1,541 s each on 16 vCPUs (AMD EPYC, Intel Xeon)."]}